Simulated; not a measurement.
{"compound": "Pt(C10H5F7NO)2", "formula": "C20H10F14N2O2Pt", "g_per_mol": 771.4, "ligands_with_charges_guessed_from_their_bond_lengths": {"C10H5F7NO": "[O-]C(=Cc1ccccn1)C(F)(F)C(F)(F)C(F)(F)F, bound by 1 N and 1 O in the start"}, "crystal": "This packing is hypothetical. The start is the measured structure of Pd(C10H5F7NO)2 (at 293 K, Lisa Brückmann et al., 2012, doi:10.1021/ic201996r; COD 4327865), with its Pd replaced by Pt. A real crystal of the compound, if there is one, may pack or join in another way, which would probably make it less volatile. As it's used here, it's in P2_1/c and is made of molecules, with 2 C20H10F14N2O2Pt in a primitive cell.", "method": "Plane-wave PAW DFT in VASP 6.6.1, at 520 eV, without spin–orbit coupling. rev-vdW-DF2 relaxed the crystal, with its cell and in its starting symmetry unless a mode at Γ proved clearly unstable, and the free molecule. r²SCAN-D4, r²SCAN+rVV10 and, in all but the dearest crystals, PBE0-D4 are single points on those structures. The compound is taken to stay this crystal and to evaporate whole: melting, other crystal forms, the loss of a ligand and decomposition weren't calculated, so a value doesn't show that it can be sublimed. Each molecule is in a cube that keeps it over 9 Å from its images, with a dipole correction. The crystal's k-mesh is 3×2×1 for its energies, in a primitive cell of 5.8×14.1×14.4 Å. PBE0's exact exchange is cut off at 7 Å in both phases. No larger or smaller molecule was tried in the vapour. Every method shares rev-vdW-DF2's harmonic vibrations. The crystal has no thermal expansion or disorder, which overstates the entropy of sublimation and the pressure. The gas is ideal, with one conformer and any mirror image. Above its melting point the real pressure is the liquid's, which is lower. The vibrations come from finite differences, of 0.007 Å in the gas and 0.007 Å in the crystal, in a cell of 196 atoms at one k-point, with Phonopy and no dipole–dipole correction. Imaginary modes count as real, and none as under 8 cm⁻¹. By our own approximation, each group that can turn has a weak further spring, so that its entropy tends to a free rotor's and doesn't grow without limit.", "known_errors": ["In a check against measurements, rev-vdW-DF2 met our marks for enthalpies and temperatures, but missed our mark for changes between like compounds. They're mostly halides, carbonyls, cyclopentadienyls and β-diketonates, with no amide or alkoxide. Some vibrations, single points and gases' shapes were redone after its first scores.", "On 69 measured crystals the enthalpy's mean error was 13% in rev-vdW-DF2, 13% in r²SCAN-D4, 19% in r²SCAN+rVV10 and 11% in PBE0-D4, with biases of +8%, +3%, +17% and +3%. Part of that is the measurements', as two of one compound differ by 13% on average, in the 39 that have several. In rev-vdW-DF2 the change between 92 like pairs was off by 14 kJ/mol (81% of its mean size), with the right sign in 40 of the 53 changes of 10 kJ/mol or more.", "On 29, the kelvins at which a measured pressure is reached were off by 8%, 12%, 8% and 12%, in that order of methods, and the pressures by a mean 1.0, 1.6, 1.0 and 1.7 powers of ten. For the 16 metal-organics, hypothetical packings included, log10 of the calculated pressure over the measured one averaged +1.2, +1.9, +0.1 and +2.4, and 9 M(acac)3's entropies of sublimation were 12 to 20% too high, which r²SCAN+rVV10's high enthalpies offset.", "Hypothetical packings were off by 24% in 25 enthalpies and 15% in 6 temperatures, in rev-vdW-DF2. The worst temperature, ZrBr4's, was off by -44%.", "A second DFT program, our DFT code, repeated 44 early crystals' static energies on the same structures. It differed by a mean 1.5% in r²SCAN+rVV10, but was always lower in rev-vdW-DF2: by 4 to 7% for compounds with carbon, and by up to 18% for halides.", "In small crystals, 680 eV (six tested) or finer grids (five) moved the static energies by 0.6% at most. Another 3 Å on the least vacuum and the mesh's least repeat (eleven) moved them by up to 0.3%, or 2% in SbI3. A larger cell for the vibrations moved six crystals' entropies by up to 1.6%, and their lowest optical modes by up to 7%, but in 39 whose first cell had forces of over 0.04 eV/Å it moved the entropy by up to 6%, and in 17 of those a low mode by 10 to 58%. ", "For a random 30 early molecules of over 35 atoms, a longer search of the gas's shapes, from another seed, gained at most 0.6 kJ/mol (0.3% of the static energy). "], "spin": {"net_unpaired_electrons": "0", "about": "The lowest that was found in r²SCAN, for the molecule in its starting shape. It's held in both phases, with the crystal's molecules parallel.", "others_in_kJ_per_mol_above_it": {"2": 214}}, "sublimation": [{"change": "Pt(C10H5F7NO)2, crystal → Pt(C10H5F7NO)2, gas", "static_energy_kJ_per_mol": {"rev-vdW-DF2": 163.2, "r²SCAN-D4": 157.3, "r²SCAN+rVV10": 185.5, "PBE0-D4": 152.1, "range": "33.4 kJ/mol, 20% of their mean size"}, "enthalpy_at_298_K_kJ_per_mol": {"rev-vdW-DF2": 159.3, "r²SCAN-D4": 153.4, "r²SCAN+rVV10": 181.5, "PBE0-D4": 148.1, "range": "33.4 kJ/mol, 21% of their mean size"}, "entropy_at_298_K_and_1_bar_J_per_mol_K": 260, "zero_point_change_kJ_per_mol": -2.3}], "vapour_pressure_over_the_crystal": {"°C": [25, 175, 225, 275], "log10_Pa": {"r²SCAN-D4": [-8.3, 0.6, 2.4, 3.8], "r²SCAN+rVV10": [-13.2, -2.6, -0.6, 1.1], "PBE0-D4": [-7.4, 1.2, 2.9, 4.3]}, "K_at_which_it_is_133_Pa_(1_Torr)": {"rev-vdW-DF2": 509, "r²SCAN-D4": 490, "r²SCAN+rVV10": 582, "PBE0-D4": 473, "range": "109 K, 21% of their mean size"}}, "parts_of_the_first_static_energy_kJ_per_mol": {"parting_the_rigid_molecules_in_rev-vdW-DF2": 174.9, "their_relaxing_in_the_gas_in_rev-vdW-DF2": -11.7, "the_D4_term_of_r²SCAN-D4": 101.4, "the_D4_term_of_PBE0-D4": 171.8}, "in_rev-vdW-DF2": {"mean_bonds_Å": {"relaxed_crystal": {"Pt–O": 2.002, "Pt–N": 2.039}, "gas": {"Pt–O": 1.997, "Pt–N": 2.041}}, "crystal": {"density_g_per_cm3": 2.381, "short_contacts_between_molecules_Å": {"F···H": 2.41, "C···H": 2.79, "C···C": 3.41, "Pt···C": 3.57}, "lowest_optical_modes_at_Γ_cm-1": "17 20 27 30 32 32 35 36 36 40 41 41", "space_group": "P2_1/c", "hall_symbol": "-P 2ybc", "cell_Å_and_degrees": [14.133, 5.846, 14.449, 90.0, 115.684, 90.0], "fractional_sites": "Pt 0.5000 0.0000 0.0000; F 0.0026 0.4595 0.1137; F 0.0372 0.8018 0.0735; F 0.0196 0.7509 0.2157; F 0.8202 0.7155 0.1964; F 0.8034 0.4019 0.1031; F 0.8525 0.9702 0.0495; F 0.8343 0.6543 0.9577; O 0.6496 0.8978 0.0534; N 0.4493 0.7729 0.8812; C 0.3629 0.4474 0.7243; C 0.3097 0.6517 0.7204; C 0.4605 0.4139 0.8052; C 0.6111 0.5422 0.9595; C 0.3548 0.8074 0.7997; C 0.5057 0.5801 0.8832; C 0.6734 0.6946 0.0320; C 0.9834 0.6849 0.1168; C 0.7887 0.6349 0.0977; C 0.8640 0.7379 0.0554; H 0.3290 0.3178 0.6645; H 0.2333 0.6895 0.6575; H 0.5059 0.2592 0.8106; H 0.6457 0.3782 0.9550; H 0.3145 0.9646 0.8018"}, "gas": {"Pt(C10H5F7NO)2": {"search": "The learned potential OrbMol-v2 relaxed 64 shaken starts, with any groups turned, and no other isomer tried. DFT relaxed the shape that it has in the crystal's start, and the potential's lowest. The second ended lower, by 8.5 kJ/mol.", "ligand_atoms_at_bonding_distance": "Pt has 2 N and 2 O", "dipole_D": 1.84, "symmetry_within_0.3_Å": {"symmetry_number": 2, "is_chiral": true}, "lowest_modes_cm-1": "11 13 20 31 35 40 45 53 60 66 78 91", "structure_Å": "Pt 0.286 0.879 0.037; F 0.414 -3.483 3.845; F 0.290 -1.301 4.049; F 0.261 -2.230 2.052; F -2.285 -2.275 -4.086; F -1.470 -1.490 -2.208; F -0.898 -0.573 -4.127; F 4.354 -1.153 2.747; F 2.780 0.022 3.780; F -2.145 1.934 -3.698; F -4.133 1.833 -2.718; F 2.811 -2.546 4.489; F 2.757 -3.232 2.379; F -4.069 -0.809 -2.548; F -3.659 -0.065 -4.598; O 1.431 0.366 1.590; O -0.904 1.255 -1.522; N 1.746 0.482 -1.333; N -1.163 1.312 1.408; C 3.630 -0.063 -3.336; C -3.056 1.827 3.410; C 2.503 0.720 -3.610; C -1.692 1.777 3.714; C 3.807 -0.530 -2.050; C -3.443 1.652 2.097; C 3.171 -0.691 0.300; C -2.965 1.325 -0.273; C 1.599 0.964 -2.594; C -0.792 1.519 2.698; C 2.874 -0.240 -1.027; C -2.492 1.415 1.077; C 2.507 -0.357 1.444; C -2.203 1.292 -1.405; C 0.793 -2.305 3.293; C -1.913 -1.145 -3.437; C 3.000 -0.899 2.782; C -2.887 1.246 -2.768; C 2.348 -2.245 3.238; C -3.138 -0.188 -3.339; H 4.359 -0.290 -4.115; H -3.799 2.014 4.187; H 2.314 1.135 -4.600; H -1.320 1.926 4.727; H 4.684 -1.122 -1.785; H -4.494 1.709 1.809; H 4.063 -1.306 0.405; H -4.045 1.361 -0.403; H 0.697 1.544 -2.771; H 0.274 1.444 2.896"}}}, "doubts": ["Some of these results are doubtful; see the notes after them."], "notes_on_the_results": {"doubts": ["Free Pt(C10H5F7NO)2 has 2 modes under 15 cm⁻¹ in size. Unless it's only a group's turning, such a mode swings too far in the harmonic model, and each may overstate the pressure two to four times."]}, "run_times": ["r²SCAN single point on a molecule, to choose its spin, in VASP, 2 runs (49 atoms): 118 to 237 s each on 16 vCPUs (AMD EPYC).", "rev-vdW-DF2 relaxation of a crystal and its cell in VASP (98 atoms): 1,224 s on 16 vCPUs (AMD EPYC).", "rev-vdW-DF2 force constants of a crystal by finite differences in VASP, 5 runs (196 atoms): 4,165 to 5,478 s each on 16 vCPUs (AMD EPYC, Intel Xeon).", "phonons and free energies from the force constants, in Phonopy (98 atoms): 4 s on 4 vCPUs (AMD EPYC).", "single points on a crystal, up to r²SCAN+rVV10, in VASP (98 atoms): 818 s on 16 vCPUs (AMD EPYC).", "single points on a crystal, up to PBE0, in VASP (98 atoms): 5,828 s on 16 vCPUs (AMD EPYC).", "rev-vdW-DF2 single point on a molecule in its crystal's shape, in VASP (49 atoms): 233 s on 16 vCPUs (AMD EPYC).", "a search of a molecule's shapes, with the learned potential OrbMol-v2 (49 atoms): 327 s on 8 vCPUs (AMD EPYC).", "rev-vdW-DF2 relaxation of a molecule in VASP, 2 runs (49 atoms): 2,130 to 2,166 s each on 16 vCPUs (AMD EPYC).", "rev-vdW-DF2 force constants of a molecule by finite differences in VASP, 4 runs (49 atoms): 3,066 to 4,027 s each on 16 vCPUs (AMD EPYC, Intel Xeon).", "single points on a molecule, up to r²SCAN+rVV10, in VASP (49 atoms): 1,519 s on 16 vCPUs (AMD EPYC).", "single points on a molecule, up to PBE0, in VASP (49 atoms): 1,973 s on 16 vCPUs (AMD EPYC)."]}